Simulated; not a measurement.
{"material": "amorphous SiO₂/largely crystalline HfO₂ with an oxide layer of 75% Al and 25% Ho", "family": "dipole layers between amorphous silica and largely crystalline hafnia", "design": {"dopant": "Al", "codopant": "Ho", "share": 25}, "added_cations_1e14_per_cm2": {"Al": 5.44, "Ho": 1.81}, "method": "Learned potentials made this structure. NEP89 quenched the two films, and PET-MAD relaxed them, and then, with every mass set to 25 u, melted the middle of the stack at 5000 K, held it at 3200 K for 4.5 ps, cooled it to 1400 K in 9 ps and then to 100 K, and relaxed it. r²SCAN in our DFT code at 500 eV (PAW, Γ point, dipole correction) then relaxed it for up to 12 steps, towards 0.12 eV/Å. Atoms tagged 0 stayed where the potentials put them, and those tagged 2 moved as one body. The undoped stacks' and crystalline oxides' values were calculated beforehand in our DFT code, with the same PAW files. A threshold shift is the vacuum step of a blank, which is the same stack with a layer of HfO₂, less this stack's. The learned potential is poor for open 4f shells, so it melted Y in place of Ho, and only the DFT relaxation tells the two apart. There Ho is trivalent, with its 4f electrons held in the core, so their levels are left out of the gap.", "check_against_measurements": "This method missed its check: for six elements, differences between mean shifts were 0.32 V off, where 0.25 was allowed and predicting no change gives 0.44. That supports a large change's direction, and not its size. The other quantities are unchecked. Measured with Al alone, in other stacks: +40 mV for each 10¹⁴/cm² (Suarez-Segovia et al., IEEE Electron Device Letters), and +0.12 V for 0.56 nm of its oxide (Zheng et al., IEEE Transactions on Electron Devices, 2022). No measured shift was compared for Ho.", "limits": "There is no silicon channel, gate metal or fixed charge, and the layer was put at the interface by hand. The potentials have no explicit long-range electrostatics. PET-MAD's energies favour large dipoles more than r²SCAN's do, so it probably exaggerates differences between layers. The slab's free faces can set its gap. The melt's height is fixed by an assumed volume for each oxide, which the added thickness mostly repeats.", "note": "This is one small glass. Its step scatters from glass to glass by 0.6 to 1.2 V, depending on the layer, so only the mean of many is a prediction. A state's shares are as our DFT code divides it among the atoms, and another division would give other shares.", "caution": "Some of these results are doubtful; see the notes after them.", "zero_of_the_shifts": "The blank only adds HfO₂ to HfO₂, which should shift nothing, yet its vacuum step lies 0.26 ± 0.05 V from that of the stack with no layer, for an unknown cause. So the zero of these shifts is unsure by about that much, and those from the blank were mostly more negative than the measured ones.", "threshold_shift_of_all_cells_V": {"mean": 0.084, "standard_error": 0.072, "cells": 127, "mean_from_the_stack_with_no_layer": 0.348}, "r2SCAN": {"vacuum_step_hafnia_less_silica_eV": -1.072, "slab_gap_eV": 4.294, "highest_filled_state_shares": {"Si": 0.0, "O": 0.95, "Hf": 0.05, "Al": 0.0, "Ho": 0.0}, "lowest_empty_state_shares": {"Si": 0.0, "O": 0.48, "Hf": 0.49, "Al": 0.0, "Ho": 0.02}, "threshold_shift_V": -0.301, "largest_force_left_eV_per_angstrom": 0.082, "dopants": {"Al": {"effective_coordination_number": 4.12, "oxygen_bond_angstrom": 1.784, "share_of_its_oxygens_on_Si": 0.48, "share_of_its_oxygens_on_Hf": 0.48}, "Ho": {"effective_coordination_number": 4.71, "oxygen_bond_angstrom": 2.252, "share_of_its_oxygens_on_Si": 0.4, "share_of_its_oxygens_on_Hf": 0.6}}, "Si_O_Si_bridges": 43, "oxygens_on_one_Si": 10, "O_O_bonds": 0}, "structure_from_the_learned_potentials": {"cell_angstrom": [10.5, 10.5, 29.0], "elements": "Si Si Si O Si O Si O O O O Si Si Si Si O O Si O Si Si O O Si O Si O O Si O O Si O Si O Si Si O Si Si Si O O O O O O O O Si O O O O Si O O O O O O O O O O O O O O O O O O Hf Hf O O O O O O O O O Hf O O O O O O O O Hf O O O Hf O Hf O O Hf O Hf Hf Hf O O O Hf O O Hf Hf O O Hf O O Hf Hf O O O Hf Hf O O Hf Hf O Hf O O O O Hf Hf O O Hf O O Al O O Al O O O O Ho O O O Al O Al Ho O Al O Al", "tags": "10111100011101110101110110100110100001000111000001010100100100000101011121111211211122212221211122121122112222222211222211212111121121211212122111111111111111111111", "positions_angstrom": [[2.066, 4.9, 11.066], [4.583, 10.281, 6.337], [5.47, 6.241, 11.26], [10.124, 0.044, 12.121], [0.374, 9.111, 11.908], [8.42, 3.902, 10.293], [7.96, 3.932, 8.722], [3.571, 0.845, 5.579], [2.392, 4.998, 7.841], [4.771, 2.376, 11.711], [5.786, 6.982, 9.844], [8.211, 6.449, 12.048], [2.43, 1.911, 6.096], [3.869, 0.926, 11.743], [4.37, 3.367, 10.442], [3.252, 0.759, 10.24], [4.439, 0.126, 7.94], [2.406, 5.311, 14.221], [9.932, 1.533, 7.595], [9.574, 4.091, 11.431], [9.137, 1.16, 11.522], [5.91, 8.119, 15.023], [4.771, 2.489, 9.118], [2.406, 9.981, 13.505], [4.944, 4.794, 10.698], [3.667, 1.329, 8.741], [2.718, 6.127, 10.178], [2.744, 3.464, 5.668], [8.448, 7.494, 6.894], [10.498, 8.21, 13.187], [2.786, 1.047, 12.989], [3.612, 7.319, 6.624], [2.369, 5.2, 12.608], [7.721, 10.218, 6.155], [0.664, 5.128, 5.975], [2.115, 6.365, 8.672], [6.062, 6.389, 8.362], [9.796, 2.595, 12.075], [2.249, 4.91, 6.216], [8.604, 1.15, 8.449], [9.87, 1.815, 5.991], [2.762, 3.507, 10.566], [0.097, 8.571, 10.426], [8.817, 6.707, 10.542], [9.361, 3.34, 5.654], [0.924, 1.578, 5.526], [7.606, 2.42, 8.264], [9.434, 7.773, 8.171], [8.337, 8.736, 5.853], [9.953, 7.348, 9.601], [4.711, 6.505, 7.502], [5.09, 0.089, 12.348], [7.852, 10.403, 7.768], [0.265, 8.187, 16.038], [9.651, 4.77, 6.397], [9.295, 4.494, 7.97], [0.574, 6.344, 9.087], [6.132, 10.405, 5.81], [3.072, 6.178, 5.568], [9.148, 5.174, 12.585], [4.128, 8.732, 6.038], [7.008, 7.414, 7.587], [8.808, 6.131, 6.063], [6.715, 4.896, 8.352], [2.352, 7.602, 7.634], [6.499, 2.518, 13.998], [8.712, 0.802, 5.412], [4.697, 7.132, 12.324], [2.51, 1.845, 7.723], [9.18, 0.971, 9.921], [6.813, 5.678, 11.942], [0.503, 4.573, 10.885], [8.673, 1.579, 23.515], [3.562, 6.734, 19.288], [8.427, 10.367, 19.496], [10.251, 3.23, 18.042], [4.783, 2.951, 17.718], [8.642, 3.33, 21.56], [1.551, 9.885, 18.473], [7.664, 4.678, 18.601], [0.988, 8.565, 23.588], [4.38, 10.355, 17.724], [7.38, 1.742, 19.396], [2.708, 3.87, 14.916], [4.797, 5.067, 22.045], [8.676, 8.572, 23.524], [8.64, 10.318, 21.568], [6.642, 10.43, 16.379], [5.917, 3.321, 21.748], [3.427, 1.572, 23.527], [8.645, 6.829, 21.559], [4.692, 1.466, 19.877], [0.672, 6.824, 21.759], [3.681, 3.242, 19.376], [6.442, 4.756, 15.972], [10.125, 4.901, 19.978], [3.428, 8.562, 23.515], [7.386, 6.82, 23.141], [9.302, 1.793, 15.068], [10.053, 5.076, 22.046], [7.204, 7.598, 17.634], [2.218, 1.794, 19.291], [7.381, 3.325, 23.141], [3.393, 6.801, 21.567], [0.624, 5.031, 18.359], [3.322, 10.411, 19.397], [10.053, 8.57, 22.058], [3.387, 10.324, 21.57], [3.388, 3.312, 21.561], [3.426, 5.058, 23.521], [10.053, 1.573, 22.053], [0.986, 1.573, 23.583], [0.983, 5.073, 23.579], [7.384, 10.322, 23.149], [5.736, 8.745, 17.158], [9.184, 4.688, 15.74], [0.665, 3.323, 21.762], [2.137, 10.319, 23.158], [6.237, 8.568, 23.572], [0.666, 10.32, 21.775], [8.689, 3.292, 19.455], [7.785, 5.845, 17.01], [6.232, 5.072, 23.57], [1.98, 9.358, 12.057], [8.673, 5.08, 23.511], [7.819, 3.266, 15.241], [5.995, 1.26, 17.953], [7.522, 2.139, 16.83], [8.654, 9.669, 14.875], [2.136, 6.815, 23.151], [0.278, 8.356, 18.072], [1.497, 1.74, 16.478], [4.796, 1.572, 22.05], [9.689, 8.752, 19.705], [6.234, 1.578, 23.574], [9.871, 1.442, 19.911], [6.658, 9.861, 18.823], [4.804, 8.566, 22.048], [0.628, 1.328, 18.113], [5.912, 10.322, 21.764], [4.176, 8.568, 19.845], [2.137, 3.319, 23.149], [5.918, 6.817, 21.75], [4.527, 5.058, 19.922], [10.342, 9.16, 14.656], [7.902, 7.817, 12.796], [9.423, 0.047, 17.566], [6.18, 1.475, 12.686], [3.447, 9.052, 14.234], [1.119, 10.384, 14.438], [9.942, 6.364, 17.455], [1.593, 6.994, 18.806], [0.961, 2.172, 14.586], [7.631, 1.05, 11.94], [1.023, 5.831, 14.81], [2.62, 4.626, 18.206], [4.494, 7.674, 13.977], [4.454, 6.948, 17.524], [7.614, 8.24, 14.457], [4.306, 4.773, 16.41], [8.472, 6.99, 15.293], [10.084, 6.372, 15.552], [3.683, 6.231, 14.71], [8.35, 0.525, 16.066]]}, "structure_after_r2SCAN": {"cell_angstrom": [10.5, 10.5, 29.0], "elements": "Si Si Si O Si O Si O O O O Si Si Si Si O O Si O Si Si O O Si O Si O O Si O O Si O Si O Si Si O Si Si Si O O O O O O O O Si O O O O Si O O O O O O O O O O O O O O O O O O Hf Hf O O O O O O O O O Hf O O O O O O O O Hf O O O Hf O Hf O O Hf O Hf Hf Hf O O O Hf O O Hf Hf O O Hf O O Hf Hf O O O Hf Hf O O Hf Hf O Hf O O O O Hf Hf O O Hf O O Al O O Al O O O O Ho O O O Al O Al Ho O Al O Al", "tags": "10111100011101110101110110100110100001000111000001010100100100000101011121111211211122212221211122121122112222222211222211212111121121211212122111111111111111111111", "positions_angstrom": [[2.072, 4.808, 11.035], [4.583, 10.281, 6.337], [5.517, 6.129, 11.254], [10.328, 0.015, 12.066], [0.486, 9.031, 11.836], [8.43, 3.864, 10.283], [7.96, 3.932, 8.722], [3.571, 0.845, 5.579], [2.392, 4.998, 7.841], [4.788, 2.227, 11.717], [5.768, 6.93, 9.858], [8.262, 6.372, 12.027], [2.43, 1.911, 6.096], [3.874, 0.78, 11.713], [4.379, 3.273, 10.49], [3.227, 0.716, 10.218], [4.439, 0.126, 7.94], [2.453, 4.978, 14.192], [9.932, 1.533, 7.595], [9.594, 4.009, 11.413], [9.208, 1.044, 11.521], [5.942, 7.712, 15.095], [4.771, 2.489, 9.118], [2.524, 9.712, 13.502], [4.958, 4.696, 10.721], [3.667, 1.329, 8.741], [2.712, 6.064, 10.174], [2.744, 3.464, 5.668], [8.448, 7.494, 6.894], [10.536, 8.034, 13.014], [2.852, 0.811, 13.022], [3.612, 7.319, 6.624], [2.393, 5.054, 12.581], [7.721, 10.218, 6.155], [0.664, 5.128, 5.975], [2.115, 6.365, 8.672], [6.062, 6.389, 8.362], [9.753, 2.517, 12.084], [2.249, 4.91, 6.216], [8.604, 1.15, 8.449], [9.87, 1.815, 5.991], [2.774, 3.41, 10.575], [0.18, 8.586, 10.331], [8.86, 6.723, 10.545], [9.361, 3.34, 5.654], [0.924, 1.578, 5.526], [7.606, 2.42, 8.264], [9.434, 7.773, 8.171], [8.337, 8.736, 5.853], [9.98, 7.345, 9.584], [4.711, 6.505, 7.502], [5.103, -0.112, 12.204], [7.852, 10.403, 7.768], [0.33, 7.738, 15.933], [9.651, 4.77, 6.397], [9.295, 4.494, 7.97], [0.573, 6.312, 9.074], [6.132, 10.405, 5.81], [3.072, 6.178, 5.568], [9.215, 5.118, 12.552], [4.128, 8.732, 6.038], [7.008, 7.414, 7.587], [8.808, 6.131, 6.063], [6.715, 4.896, 8.352], [2.352, 7.602, 7.634], [6.518, 2.175, 13.976], [8.712, 0.802, 5.412], [4.74, 6.935, 12.37], [2.51, 1.845, 7.723], [9.185, 0.944, 9.914], [6.894, 5.557, 11.846], [0.516, 4.458, 10.83], [8.791, 1.01, 23.42], [3.633, 6.159, 19.209], [8.528, 9.836, 19.417], [10.319, 2.699, 17.931], [4.851, 2.441, 17.616], [8.761, 2.761, 21.465], [1.656, 9.366, 18.369], [7.778, 4.162, 18.557], [1.106, 7.996, 23.493], [4.451, 9.848, 17.649], [7.494, 1.211, 19.316], [2.782, 3.498, 14.795], [4.915, 4.498, 21.95], [8.794, 8.002, 23.429], [8.758, 9.75, 21.473], [6.768, 9.906, 16.402], [6.035, 2.752, 21.653], [3.545, 1.003, 23.432], [8.764, 6.26, 21.464], [4.791, 0.928, 19.782], [0.791, 6.255, 21.664], [3.761, 2.699, 19.278], [6.504, 4.298, 15.962], [10.285, 4.344, 19.874], [3.546, 7.994, 23.42], [7.505, 6.252, 23.046], [9.394, 1.387, 15.04], [10.171, 4.506, 21.951], [7.29, 7.11, 17.683], [2.311, 1.246, 19.23], [7.499, 2.756, 23.046], [3.512, 6.232, 21.472], [0.69, 4.513, 18.213], [3.408, 9.868, 19.32], [10.171, 8.001, 21.963], [3.505, 9.755, 21.475], [3.506, 2.743, 21.466], [3.544, 4.489, 23.426], [10.172, 1.004, 21.958], [1.104, 1.004, 23.488], [1.102, 4.504, 23.484], [7.502, 9.754, 23.054], [5.798, 8.232, 17.221], [9.234, 4.267, 15.693], [0.783, 2.754, 21.667], [2.256, 9.75, 23.063], [6.356, 7.999, 23.477], [0.784, 9.751, 21.68], [8.802, 2.752, 19.363], [7.839, 5.38, 17.006], [6.35, 4.503, 23.475], [2.106, 9.155, 12.024], [8.792, 4.51, 23.416], [7.886, 2.828, 15.212], [6.072, 0.753, 17.902], [7.582, 1.664, 16.767], [8.763, 9.284, 14.874], [2.254, 6.246, 23.056], [0.379, 7.843, 17.986], [1.624, 1.334, 16.429], [4.914, 1.003, 21.956], [9.804, 8.222, 19.612], [6.352, 1.009, 23.479], [9.991, 0.903, 19.828], [6.715, 9.363, 18.829], [4.922, 7.998, 21.953], [0.742, 0.813, 18.036], [6.03, 9.753, 21.669], [4.283, 8.004, 19.709], [2.255, 2.75, 23.054], [6.037, 6.248, 21.655], [4.62, 4.494, 19.836], [10.43, 8.785, 14.594], [7.878, 7.672, 12.844], [9.522, -0.425, 17.508], [6.23, 1.196, 12.617], [3.553, 8.784, 14.241], [1.204, 10.03, 14.42], [9.989, 5.912, 17.409], [1.681, 6.466, 18.692], [1.04, 1.805, 14.568], [7.731, 0.762, 11.983], [1.05, 5.395, 14.809], [2.691, 4.104, 18.135], [4.529, 7.346, 14.042], [4.558, 6.354, 17.466], [7.642, 7.911, 14.538], [4.377, 4.284, 16.336], [8.486, 6.585, 15.267], [10.098, 5.953, 15.51], [3.715, 5.886, 14.731], [8.439, 0.103, 16.051]]}, "notes_on_the_results": {"known_limit": "Where our DFT code holds a lanthanide's 4f shell in the core, it uses pslibrary's PAW files with an added f projector. That projector was set by agreement with VASP, so a repeat in VASP isn't wholly independent. "}, "run_times": ["melt and quench of 2 cells with the learned potential PET-MAD, 64 runs (164 atoms): 3,241 to 6,886 s each on 4 vCPUs (AMD EPYC, Intel Xeon).", "r²SCAN relaxation in our DFT code, 128 runs (164 atoms): 120 to 968 s each on 16 vCPUs (AMD EPYC, Intel Xeon).", "HSE06 single point in our DFT code, 4 runs (164 atoms): 566 to 756 s each on 16 vCPUs (AMD EPYC, Intel Xeon)."]}